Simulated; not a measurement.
{"formula": "BaLaCuO2(BO3)", "space_group": "P4bm", "property": "effective masses", "method": {"name": "r²SCAN without spin–orbit coupling or phonons, as the bare bands' conductivity masses, averaged over each edge's carriers at 300 K", "program": "The DFT code and BoltzTraP2 26.3.1", "known_error": "We have no test on magnets, whose masses depend strongly on the functional."}, "notes": ["A carrier's mass is the harmonic mean over directions.", "The distance to the next band is the least at one k-point, among the states within 0.1 eV of the edge.", "The moments are held in their order, which a real crystal may have lost at 300 K. Another order, even of nearly the same energy, can halve or double a heavy mass.", "Values are capped at 50 mₑ. A heavier mass is only rough, and the interpolation's noise can make it far too light.", "The remaining notes are on the crystal's structure and ground state.", "r²SCAN can choose the wrong magnetic order, or give one to a crystal that really has none."], "caution": "Some of these results are doubtful; see the notes after them.", "structure": {"cell": {"a": 5.564, "c": 7.543}, "sites": [["Ba", "2a", 0, 0, 0], ["La", "2a", 0, 0, 0.495], ["Cu", "2b", 0.5, 0, 0.2656], ["B", "2b", 0.5, 0, 0.7664], ["O", "2b", 0.5, 0, 0.9501], ["O", "4c", 0.1541, 0.6541, 0.6789], ["O", "4c", 0.2518, 0.7518, 0.2838]], "relaxed_in": "r²SCAN", "starting_structure": "a measured one from the Crystallography Open Database"}, "values": {"electron_mass_mₑ": 0.99, "electron_masses_by_direction_mₑ": {"in the ab plane": 0.67, "along c": 48}, "electron_density_of_states_mass_mₑ": 1.8, "effective_density_of_conduction_states_at_300_K_per_cm3": 6.2e+19, "conduction_bottom_at": "M", "distance_to_the_next_conduction_band_of_its_spin_eV": 3.66, "hole_mass_mₑ": 0.62, "hole_masses_by_direction_mₑ": {"in the ab plane": 0.41, "along c": "over 50"}, "hole_density_of_states_mass_mₑ": 2.3, "effective_density_of_valence_states_at_300_K_per_cm3": 9e+19, "valence_top_at": "X", "distance_to_the_next_valence_band_of_its_spin_eV": 0.75}, "ground_state": {"method": "r²SCAN", "program": "dft", "energy_above_hull_meV_per_atom": 0, "magnetic_order": "antiferromagnetic"}, "notes_on_the_results": {"notes": ["Holes, whose edge lies at X: 0.41 mₑ in the ab plane and 130 along c, with a harmonic mean of 0.62. Their density-of-states mass, with all bands and valleys, is 2.35 mₑ. At the edge's own wavevector, the next band of its spin lies 0.98 eV lower. Among the states within 0.1 eV of the edge, that vertical distance falls to about 0.75 eV.", "The gap of these bands, 0.54 eV, is well under HSE06's, 2.79, but HSE06 can overstate the gaps of such compounds, so either may be the nearer.", "The remaining notes are on the crystal's structure and ground state.", "Without a U, the gap in r²SCAN of a compound with moments on an open d shell can be several times too narrow."]}, "run_times": {"this_property": ["r²SCAN single point with band energies, 6 runs (18 atoms, 245 k-points, spin-polarised): from 39 s (bands at 50 k-points) to 2.5 min (bands at 320 k-points) on 16 vCPUs, summing to 9.0 min.", "BoltzTraP2, band interpolation and Boltzmann transport (18 atoms, 4 bands, 762 irreducible k-points): 17 s on 4 vCPUs (Intel Xeon).", "Together these used 2.4 vCPU-hours."]}}